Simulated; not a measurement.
{"formula": "CaAg10In2", "space_group": "Fmmm", "property": "plasma frequency and Fermi velocity", "method": {"name": "r²SCAN", "program": "The DFT code and BoltzTraP2 26.3.1", "known_error": "In our tests on 28 metals, its plasma frequencies missed the measured ones by 13% in the median and were mostly too high, most of all in the magnets Fe and FeSn, at 1.7 and 2.6 times the measured."}, "notes": ["BoltzTraP2 interpolated the bands from 1057 irreducible k-points. The sums over the Fermi surface are at 300 K, without spin–orbit coupling. The plasma frequency is Drude's, unscreened. All electrons are taken to have one mean free path λ, which isn't calculated. Correlations that make electrons heavier are left out."], "structure": {"cell": {"a": 5.602, "b": 13.312, "c": 13.798}, "sites": [["Ca", "4a", 0, 0, 0], ["Ag", "8e", 0.25, 0.25, 0], ["Ag", "16m", 0, 0.1085, 0.3944], ["Ag", "16m", 0, 0.1804, 0.1719], ["In", "8d", 0.25, 0, 0.25]], "relaxed_in": "r²SCAN", "starting_structure": "a calculated one from the Alexandria database"}, "values": {"plasma_frequency_eV": 5.38, "rms_fermi_velocity_1e5_m_per_s": 8.72, "resistivity_times_mean_free_path_1e-16_ohm_m2": 15.8, "lowest_plasma_frequency_eV": 5.2, "highest_plasma_frequency_eV": 5.65, "resistivity_times_mean_free_path_along_best_axis_1e-16_ohm_m2": 14.5, "resistivity_times_mean_free_path_along_worst_axis_1e-16_ohm_m2": 17.0}, "ground_state": {"method": "r²SCAN", "program": "dft", "energy_above_hull_meV_per_atom": 73, "magnetic_order": "none"}, "notes_on_the_results": {"notes": ["The plasma frequency is 5.65 eV along b, 5.27 along a and 5.20 along c, with a root mean square of 5.38. On their own k-mesh, these sums have 0.29 states per eV and atom at the Fermi level.", "The resistivity times λ is 14.5 × 10⁻¹⁶ Ω m² along b, 16.2 along a and 17.0 along c, with a harmonic mean of 15.8."]}, "run_times": {"this_property": ["r²SCAN single point with band energies, 8 runs (13 atoms, 160 k-points): from 12 s (bands at 69 k-points) to 39 s (bands at 320 k-points) on 16 vCPUs (Intel Xeon), summing to 3.8 min.", "BoltzTraP2, band interpolation and Boltzmann transport, 4 runs (13 atoms, 6 bands): from 9 s (69 irreducible k-points) to 13 s (1,057 irreducible k-points) on 4 vCPUs (Intel Xeon), summing to 43 s.", "Together these used 63 vCPU-minutes."]}}